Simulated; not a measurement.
{"formula": "Na3In(PO4)2", "space_group": "P2_1/c", "property": "effective masses", "method": {"name": "r²SCAN without spin–orbit coupling or phonons, as the bare bands' conductivity masses, averaged over each edge's carriers at 300 K", "program": "The DFT code and BoltzTraP2 26.3.1", "known_error": "We have no test on bands as narrow as its holes', whose masses depend strongly on the functional, and whose real carriers often hop as small polarons, while in our tests the electrons' masses of 12 semiconductors were 8% off HSE06's."}, "notes": ["A carrier's mass is the harmonic mean over directions.", "The distance to the next band is the least at one k-point, among the states within 0.1 eV of the edge.", "Values are capped at 50 mₑ. A heavier mass is only rough, and the interpolation's noise can make it far too light.", "Coordinates of k are in the reciprocal axes of the conventional cell.", "The remaining notes are on the crystal's structure and ground state.", "The gap in r²SCAN is typically 20 to 30% too narrow, by our tests."], "structure": {"cell": {"a": 5.135, "b": 18.251, "c": 8.596, "beta": 124.58}, "sites": [["Na", "4e", 0.0526, 0.0494, 0.2938], ["Na", "4e", 0.3077, 0.6261, 0.0175], ["Na", "4e", 0.3979, 0.1929, 0.6983], ["In", "4e", 0.2035, 0.1278, 0.9869], ["P", "4e", 0.0836, 0.7137, 0.2815], ["P", "4e", 0.4864, 0.5364, 0.7159], ["O", "4e", 0.0189, 0.6715, 0.1119], ["O", "4e", 0.0815, 0.7018, 0.7519], ["O", "4e", 0.1767, 0.1944, 0.1851], ["O", "4e", 0.1803, 0.567, 0.5396], ["O", "4e", 0.2239, 0.0641, 0.7823], ["O", "4e", 0.4162, 0.6971, 0.4613], ["O", "4e", 0.4802, 0.0618, 0.6064], ["O", "4e", 0.4922, 0.049, 0.2122]], "relaxed_in": "r²SCAN", "starting_structure": "a measured one from the Crystallography Open Database"}, "values": {"electron_mass_mₑ": 0.53, "electron_masses_by_direction_mₑ": {"along b": 0.47, "at 12° from a": 0.51, "at 12° from the normal to the ab plane": 0.63}, "electron_density_of_states_mass_mₑ": 0.52, "effective_density_of_conduction_states_at_300_K_per_cm3": 9.5e+18, "conduction_bottom_at": "Γ", "distance_to_the_next_conduction_band_eV": 0.38, "hole_mass_mₑ": 6.3, "hole_masses_by_direction_mₑ": {"at 3° from c": 3.0, "at 3° from the normal to the bc plane": 7.4, "along b": "over 50"}, "hole_density_of_states_mass_mₑ": 7.2, "effective_density_of_valence_states_at_300_K_per_cm3": 4.8e+20, "valence_top_at": "zone-boundary point k = (0.5, 0, −0.5)", "distance_to_the_next_valence_band_eV": 0.0}, "ground_state": {"method": "r²SCAN", "program": "dft", "energy_above_hull_meV_per_atom": 0, "magnetic_order": "none"}, "notes_on_the_results": {"notes": ["Holes, whose edge lies at the zone-boundary point k = (0.5, 0, −0.5): 3.03 mₑ at 3° from c, 7.41 at 3° from the normal to the bc plane and 110 along b, with a harmonic mean of 6.34. Their density-of-states mass, with all bands and valleys, is 7.20 mₑ. Two bands meet at the edge, to within 5 meV."]}, "run_times": {"this_property": ["r²SCAN single point with band energies, 7 runs (56 atoms, 16 k-points): from 15 s (bands at 1 k-point) to 2.4 min (bands at 183 k-points) on 16 vCPUs (Intel Xeon), summing to 9.6 min.", "BoltzTraP2, band interpolation and Boltzmann transport (56 atoms, 16 bands, 546 irreducible k-points): 15 s on 4 vCPUs (AMD EPYC).", "Together these used 2.6 vCPU-hours."]}}